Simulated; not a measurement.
{"formula": "EuF2", "space_group": "Fm-3m", "property": "the elastic constants, and the bulk, shear and Young's moduli", "method": {"name": "small strains, starting from the crystal as relaxed in r²SCAN+D4", "program": "our DFT code", "run_in": "r²SCAN+D4", "as_run": ["Our DFT code strained the relaxed crystal, in r²SCAN+D4."], "in_general": "The cell is strained slightly along each independent direction, its atoms are relaxed, and the elastic constants are read from the stresses, in the ground state's own method and magnetic order. The moduli are Hill's means for a dense polycrystal at 0 K. They say how a perfect crystal gives at first, and nothing of when it yields or breaks. Our DFT code, VASP or ABINIT gives the forces and stresses, and our own scripts fit the constants to them. Outside our DFT code they also relax the atoms, and they correct VASP's stress for its cutoff.", "caveats": ["The ground state's runs didn't search the filling of the open d or f shell, so a state of lower energy, perhaps with a gap, may have been missed."]}, "notes": ["Our DFT code strained the relaxed crystal, in r²SCAN+D4."], "structure": {"cell": {"a": 5.795}, "sites": [["Eu", "4a", 0, 0, 0], ["F", "8c", 0.25, 0.25, 0.25]], "relaxed_in": "r²SCAN+D4", "starting_structure": "a measured one from the Crystallography Open Database"}, "values": {"bulk_modulus_in_GPa": 78, "shear_modulus_in_GPa": 33, "Young's_modulus_in_GPa": 87}, "notes_on_the_results": {"notes": ["Elastic constants in GPa (atoms relaxed under strains of about 2%): C₁₁ = 126, C₁₂ = 54.7, C₄₄ = 31.6.", "A polycrystal, by Hill's mean: bulk modulus 78.3 GPa, shear modulus 33.1 GPa, Young's modulus 87.1 GPa, Poisson's ratio 0.31.", "A scan of these strained cells with the program dftd4 found no sharp step in D4."]}, "run_times": {"this_calculation": ["Our DFT code, r²SCAN+D4 relaxation in a fixed cell for the elastic constants, 3 runs (3 atoms, 18×18×18 k-mesh, spin-polarised): from 7 s (1 step) to 2.1 min (3 steps) on 16 vCPUs (Intel Xeon), summing to 2.9 min.", "dftd4, D4 dispersion coefficients under strain (3 atoms): 1 s on 4 vCPUs (AMD EPYC).", "Together these used 47 vCPU-minutes."]}}